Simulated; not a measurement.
{"formula": "Na2Tl2PtO6", "space_group": "C2/m", "property": "band gap", "method": {"name": "HSE06, without phonons or spin–orbit coupling, but for the values that name the coupling", "program": "dft", "known_error": "We have no test on such crystals, and in our tests on nine compounds of Pd, Pt or Ir without moments, none an oxide, fluoride or chloride, HSE06 missed the measured gap by 0.3 eV on average, either way."}, "notes": ["The change that spin–orbit coupling makes to the gap is from HSE06 made self-consistent with it.", "Coordinates of k are in the reciprocal axes of the conventional cell."], "structure": {"cell": {"a": 5.813, "b": 9.8, "c": 5.725, "beta": 108.23}, "sites": [["Na", "4g", 0, 0.1591, 0], ["Tl", "4h", 0, 0.3363, 0.5], ["Pt", "2c", 0, 0, 0.5], ["O", "4i", 0.2274, 0, 0.2991], ["O", "8j", 0.2058, 0.1511, 0.703]], "relaxed_in": "r²SCAN", "starting_structure": "a calculated one from the Alexandria database"}, "values": {"band_gap_eV": 2.26, "gap_type": "indirect", "valence_top_at": "zone-boundary point k = (0.5, 0.5, −0.5)", "conduction_bottom_at": "Γ", "least_direct_gap_eV": 2.51, "least_direct_gap_at": "Γ", "band_gap_with_spin_orbit_eV": 2.19, "least_direct_gap_with_spin_orbit_eV": 2.46}, "ground_state": {"method": "r²SCAN", "program": "dft", "energy_above_hull_meV_per_atom": 35, "band_gap_eV": 1.36, "band_gap_with_spin_orbit_eV": 1.3, "magnetic_order": "none"}, "run_times": {"this_property": ["HSE06 single point with band energies, 2 runs (11 atoms): 5 s (3×3×3 k-mesh, bands at 2 k-points) and 12 s (96 k-points, bands at 4 k-points) on 16 vCPUs (AMD EPYC).", "HSE06+SOC single point with band energies (11 atoms, 3×3×3 k-mesh, bands at 2 k-points): 1.8 min on 16 vCPUs (Intel Xeon).", "Together these used 33 vCPU-minutes."]}}